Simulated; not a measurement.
{"formula": "Ca3Y3N5", "space_group": "P-1", "property": "elastic stiffness", "method": {"name": "r²SCAN, from the stresses under strains of about 1% with the atoms relaxed, at 0 K", "program": "dft", "known_error": "In our tests of r²SCAN on semiconductors and insulators without moments, the bulk modulus was typically 6% from the measured one (167 crystals), and the shear modulus 4%, mostly too high (57). The strained cells have tetrahedra with Blöchl's correction."}, "notes": ["The constants are the independent ones, in Voigt's notation, with x along a and y in the plane of a and b.", "The first three moduli are a polycrystal's, as Hill's means of Reuss's and Voigt's bounds, and they give the sound speeds and the Debye temperature. The hydrostatic bulk modulus is a single crystal's, in the limit of zero pressure. The minimum conductivity is Cahill's estimate of what vibrations alone would carry in the same solid fully disordered, at high temperature, and isn't the crystal's.", "An elastically stable crystal can still have unstable vibrations."], "caution": "The crystal's structure or ground state is in some doubt; see the notes after the results.", "values": {"bulk_modulus_GPa": 92.5, "shear_modulus_GPa": 59.7, "young_modulus_GPa": 147, "poisson_ratio": 0.23, "elastically_stable": true, "elastic_constants_GPa": {"C11": 194, "C12": 48.7, "C13": 37.7, "C22": 180, "C23": 68.5, "C33": 156, "C44": 64.9, "C55": 58.6, "C66": 57.9, "C14": -6.9, "C15": 1.3, "C16": -5.6, "C24": -1.5, "C25": -4.4, "C26": 0.6, "C34": 4.9, "C35": 14.9, "C36": -8.1, "C45": 7.0, "C46": -0.7, "C56": 4.3}, "density_g_per_cm3": 4.08, "hydrostatic_bulk_modulus_GPa": 91.6, "bulk_modulus_bounds_GPa": [91.6, 93.3], "shear_modulus_bounds_GPa": [58.1, 61.3], "universal_anisotropy_index": 0.29, "bulk_over_shear_modulus": 1.55, "young_moduli_along_x_y_z_GPa": [177, 142, 122], "linear_compressibilities_along_x_y_z_per_TPa": [3.62, 2.87, 4.43], "longitudinal_sound_speed_km_per_s": 6.49, "transverse_sound_speed_km_per_s": 3.83, "mean_sound_speed_km_per_s": 4.24, "debye_temperature_K": 492, "minimum_lattice_thermal_conductivity_W_per_m_K": 1.2}, "structure": {"cell": {"a": 6.107, "b": 7.033, "c": 9.35, "alpha": 79.06, "beta": 79.04, "gamma": 72.45}, "sites": [["Ca", "2i", 0.1988, 0.4125, 0.1056], ["Ca", "2i", 0.2309, 0.2428, 0.7426], ["Ca", "2i", 0.2626, 0.0806, 0.4099], ["Y", "2i", 0.2353, 0.7874, 0.7425], ["Y", "2i", 0.2364, 0.5879, 0.4445], ["Y", "2i", 0.2411, 0.9472, 0.0734], ["N", "2i", 0.019, 0.7559, 0.9897], ["N", "2i", 0.0218, 0.5829, 0.6634], ["N", "2i", 0.0232, 0.9109, 0.3161], ["N", "2i", 0.4875, 0.7326, 0.517], ["N", "2i", 0.4941, 0.9042, 0.8485]], "relaxed_in": "r²SCAN", "starting_structure": "a calculated one from the Alexandria database"}, "ground_state": {"method": "r²SCAN", "program": "dft", "energy_above_hull_meV_per_atom": 91, "magnetic_order": "none"}, "notes_on_the_results": {"notes": ["The remaining notes are on the crystal's structure and ground state.", "In r²SCAN, a gap as narrow as this crystal's is often half the real one, or less."]}, "run_times": {"this_property": ["r²SCAN relaxation in a fixed cell for the elastic constants, 12 runs (22 atoms, 480 k-points): from 47 s to 2.5 min (both of those: 5 steps) on 16 vCPUs, summing to 21 min."]}}